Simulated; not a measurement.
{"formula": "Zr4GaN2", "space_group": "Cmcm", "property": "optical response and colour of a metal", "method": {"name": "r²SCAN", "program": "dft", "known_error": "In our tests on 21 metals, its reflectance near 633 nm missed the measured one by 4 percentage points in the median, but by 19 to 28 in copper, TiN and AuAl₂, and in an earlier test by 38 in VN."}, "notes": ["The spectrum is that of independent particles, without local fields or spin–orbit coupling. The free electrons' damping isn't calculated, but taken as 0.1 eV. The transitions between bands are smeared by 0.1 eV, and their lifetimes, which would smooth peaks and dips, are left out.", "A reflectance is a flat surface's at normal incidence, and the colour is that of its mirror reflection in daylight. They and ε are means over polarisations. The film is free-standing and has that mean ε, and the sunlight is AM1.5G. The sphere is far smaller than the wavelength, and a value for a range is a mean over photon energy.", "The lowest plasmon is taken as the first energy at which ε₁ rises through zero with an ε₂ under 2, or under 5 if that zero is sharp. The strongest peak of energy loss can lie far higher. Over 8 eV ε₁ often grazes zero, so the plasmon can be many eV wide, and another zero could have counted. Its energy hasn't been tested against measurement."], "structure": {"cell": {"a": 3.389, "b": 11.165, "c": 11.583}, "sites": [["Zr", "4a", 0, 0, 0], ["Zr", "4c", 0, 0.4218, 0.25], ["Zr", "8f", 0, 0.2618, 0.6054], ["Ga", "4c", 0, 0.11, 0.25], ["N", "8f", 0, 0.3671, 0.062]], "relaxed_in": "r²SCAN", "starting_structure": "a calculated one from the Alexandria database"}, "values": {"unscreened_plasma_energy_of_free_electrons_eV": 3.27, "least_unscreened_plasma_energy_over_polarisations_eV": 2.34, "polarisation_of_plasmon_and_onset": "along a", "lowest_plasmon_eV": 15.9, "interband_onset_eV": null, "reflectance_percent": {"450 nm": 47, "550 nm": 48, "633 nm": 50, "650 nm": 50}, "permittivity_at_633_nm": {"ε1": 1.4, "ε2": 17}, "interband_ε2": {"0.5 eV": 45, "0.75 eV": 35, "1 eV": 31, "1.25 eV": 26, "1.5 eV": 22, "2 eV": 17, "3 eV": 12, "5 eV": 7.6}, "colour_CIELAB": {"L*": 75, "a*": 1, "b*": 1, "C*": 2}, "sunlight_absorbed_by_an_opaque_piece_percent": 46, "daylight_through_a_10_nm_film_percent": 28, "width_of_hyperbolic_range_eV": 0.0, "absorption_of_a_small_sphere_in_water_um2_per_um3": {"400 to 700 nm": 16, "700 to 1350 nm": 5.8}, "mean_interband_ε2_from_800_to_2500_nm": 31}, "ground_state": {"method": "r²SCAN", "program": "dft", "energy_above_hull_meV_per_atom": 35, "magnetic_order": "none"}, "notes_on_the_results": {"notes": ["The free electrons' plasma energy is 3.27 eV (4.6 along a, 2.3 along b and 2.4 along c). The plasmon is given for light polarised along a, where the crystal conducts best. That polarisation's ε₁ first rises through zero at 1.85 eV, but with an ε₂ of 17 that is too damped to count as a plasmon. The lowest zero that is sharp, or has little loss, is the plasmon at 15.90 eV.", "For light polarised along a, the ε₂ of the transitions between bands is already over 1 at 0.3 eV, the lowest energy that is looked at, so no onset is given. A clear window, in which it stays under 1 just above the plasmon, is looked for only where the plasmon lies under 5 eV.", "The absorption of a small sphere of it in water has no strong, clear peak between 0.5 and 5 eV, but rises to 52 μm² per μm³ by 5 eV. The sphere's plasmon needs ε₁ near −3.5 and a small ε₂.", "From 0.48 eV to 1.85 eV, ε₁ is negative for one polarisation and positive for another, and that is the widest of several such stretches. But to count as hyperbolic it has to be larger in size than ε₂ in both, and no such range is 0.05 eV wide. Within that stretch it comes nearest at 0.74 eV, where ε is −16 + 36i along a, −4.1 + 43i along b and 16 + 35i along c."]}, "run_times": {"this_property": ["r²SCAN single point with independent-particle optics (14 atoms, 324 k-points, 107 empty bands): 51 min on 4 vCPUs (AMD EPYC)."]}}